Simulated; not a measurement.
{"formula": "AuTaS2", "space_group": "P-6m2", "property": "electric field gradients and quadrupole couplings", "method": {"name": "r²SCAN", "program": "dft", "known_error": "These runs use's own PAW data, which differ from the ground state's."}, "notes": ["The gradients are for atoms at rest. Vzz is the tensor's principal value of largest size. A coupling is the size of eQVzz/h, for the isotope's tabulated quadrupole moment Q (Stone, IAEA, INDC(NDS)-0833, 2021).", "Spin–orbit coupling is left out, which can move the gradients at and beside Au and Ta. In our tests it moved some heavy elements' by next to nothing, and Bi's in Bi₂Se₃ by over half."], "caution": "Some of these results are doubtful; see the notes after them.", "structure": {"cell": {"a": 3.328, "c": 7.744}, "sites": [["Au", "1a", 0, 0, 0], ["Ta", "1d", "1/3", "2/3", 0.5], ["S", "2g", 0, 0, 0.301]], "relaxed_in": "r²SCAN", "starting_structure": "a calculated one, made by putting other elements into a structure from the Materials Project or the Crystallography Open Database and relaxing it with the learned potential PET-OMat"}, "values": {"sites": {"Au": {"Vzz_1e21_V_per_m2": -39.3, "asymmetry": 0.0, "Vzz_axis": "along c (towards a neighbouring S)", "isotope": "197Au", "quadrupole_coupling_size_MHz": 520, "highest_NQR_line_MHz": 260}, "Ta": {"Vzz_1e21_V_per_m2": -13.3, "asymmetry": 0.0, "isotope": "181Ta", "quadrupole_coupling_size_MHz": 1016, "highest_NQR_line_MHz": 218}, "S": {"Vzz_1e21_V_per_m2": 6.02, "asymmetry": 0.0, "isotope": "33S", "quadrupole_coupling_size_MHz": 10.1, "highest_NQR_line_MHz": 5.05}}}, "ground_state": {"method": "r²SCAN", "program": "dft", "energy_above_hull_meV_per_atom": 2, "magnetic_order": "none"}, "notes_on_the_results": {"notes": ["By Löwdin's projections in the DFT code, Au's d orbitals hold 9.69 electrons, and dxy + dx²−y² − (dxz + dyz)/2 − dz² is +0.23, with z along the axis of Vzz. These counts move charge from anions to cations, so they compare only between sites with like neighbours, and to about 0.03 electron. A positive imbalance makes Vzz more positive, but uneven p orbitals, which aren't counted, often outweigh it.", "The gradient at Au is less sure than the known error says. Those of linear gold(I) were 11 to 38% too small, and those of square-planar gold(III) up to 1.9 mm/s off, most of all where the measured one is near zero.", "At Ta and S, a coarser mesh of k-points may change the gradient by up to a quarter, or by 0.04 × 10²¹ V/m² where it is small."]}, "run_times": {"this_property": ["r²SCAN single point with electric field gradients (4 atoms, 17,340 k-points): 1.9 min on 4 vCPUs (Intel Xeon).", "r²SCAN single point with electric field gradients on a coarser k-mesh as a check (4 atoms, 6,875 k-points): 26 s on 4 vCPUs (Intel Xeon).", "r²SCAN single point (4 atoms, 3,600 k-points): 18 s on 4 vCPUs (AMD EPYC).", "Together these used 11 vCPU-minutes."]}}